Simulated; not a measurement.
{"formula": "SrTiRuO6", "space_group": "P2", "property": "orbital make-up of the electronic states", "method": {"name": "r²SCAN, with Löwdin's projections of the states", "program": "our DFT code", "known_error": "In our tests on 61 crystals, our DFT code and VASP agreed within 0.05 eV on a centre and 1 point on a share nine times in ten, but another choice of orbitals often changes a share by 10 to 60% of itself, and typically moves a centre by 0.1 eV, or by 0.3 for an early metal's d and 0.7 for a metal's p."}, "notes": ["Our DFT code projects the states on free atoms' orbitals, made orthogonal by Löwdin's method, and our own script averages over energy, so counts and shares are approximate.", "A shell's centre is the mean energy of the middle 80% of its filled states, over all its element's atoms, and its marks are the means around their 10% and 90% points. Its count includes its share of the bonds, so a formally empty shell has one too.", "What a shell has below the lowest energy that is counted, as in the 2s bands of N, O and F, is left out, so its count can be short.", "Energies are from the Fermi level, and states are counted down to −12 eV. A shell may have gaps between its marks, so its centre is a mean and needn't be a level. Weight in a distant band can pull a mark far out, and the centre too.", "Densities of states are of both spins, and are converged to about 5%, except beside narrow peaks and in dips. Those at the Fermi level are averaged over about 0.1 eV, so beside a steep edge they take in its tail.", "The rest of the states lies in shells that aren't named, such as most elements' outer s, or in no orbital, as between the atoms. Most metals' empty p shells aren't projected on, so their neighbours' counts and shares take in part of that weight.", "The empty d shell of Sr is projected on for the shares, and not for the counts.", "The d shell of Sr is wide enough to take in part of the neighbours' states, so its weight at the Fermi level can be too high.", "The remaining notes are on the crystal's structure and ground state.", "Without a U, r²SCAN can turn an insulating oxide or halide with moments into a metal.", "r²SCAN can give a metal moments that are too large, or that the real one lacks, and can choose the wrong order."], "caution": "The crystal's structure or ground state is in some doubt; see the notes after the results.", "values": {"filled_shells": {"Ti 3d": {"electrons_per_atom": 1.9, "centre_eV": -3.51, "lower_mark_eV": -5.6, "upper_mark_eV": -1.6}, "Ru 4d": {"electrons_per_atom": 5.4, "centre_eV": -4.91, "lower_mark_eV": -6.2, "upper_mark_eV": -0.6}, "O 2p": {"electrons_per_atom": 4.9, "centre_eV": -2.84, "lower_mark_eV": -5.5, "upper_mark_eV": -1.2}}, "states_at_the_fermi_level_per_eV_per_atom": 0.21, "mean_states_per_eV_per_atom_in_ranges_from_the_fermi_level": {"−1.5 to 0 eV": 0.52, "−0.3 to 0 eV": 0.5, "0 to 0.3 eV": 0.18, "0 to 1.5 eV": 0.21}, "shares_at_the_fermi_level_percent": {"O 2p": 56, "Ru 4d": 37, "Ti 3d": 3, "Sr 4d": 1, "the rest": 3}, "states_at_the_fermi_level_per_eV_per_atom_of_its_element": {"Sr 4d": 0.028, "Ti 3d": 0.047, "Ru 4d": 0.7, "O 2p": 0.18}}, "structure": {"cell": {"a": 5.117, "b": 8.967, "c": 5.34, "beta": 90.66}, "sites": [["Sr", "1a", 0, 0, 0], ["Sr", "1c", 0.5, 0.4799, 0], ["Ti", "1b", 0, 0.3413, 0.5], ["Ti", "1d", 0.5, 0.8119, 0.5], ["Ru", "1b", 0, 0.6648, 0.5], ["Ru", "1d", 0.5, 0.1499, 0.5], ["O", "2e", 0.1265, 0.4976, 0.3009], ["O", "2e", 0.1769, 0.8094, 0.3031], ["O", "2e", 0.2158, 0.1872, 0.2936], ["O", "2e", 0.2998, 0.2917, 0.704], ["O", "2e", 0.3159, 0.6785, 0.7043], ["O", "2e", 0.3799, 0.994, 0.6981]], "relaxed_in": "r²SCAN", "starting_structure": "a calculated one from the Alexandria database"}, "ground_state": {"method": "r²SCAN", "program": "our DFT code", "energy_above_hull_meV_per_atom": 72, "magnetic_order": "ferromagnetic", "kind_of_order_is_decided_in_this_method": false}, "notes_on_the_results": {"notes": ["Within 1.5 eV of the Fermi level the density of states, per eV and atom and averaged over about 0.1 eV, is highest (1.25) at −1.35 eV. It stays above half of that from −2.93 to −1.07 eV, which reaches beyond those 1.5 eV. Within 1.5 eV of the Fermi level it is lowest (0.039) at +0.40 eV.", "The remaining notes are on the crystal's structure and ground state.", "The crystal's relaxation began in space group P312 with 9 atoms in the primitive cell, and didn't keep that symmetry.", "The magnetic order is undecided, since the lowest states are too close to rank with confidence.", "The ground state leaves out spin–orbit coupling, which is strong on Ru, and can change or remove the moments, and with them the order and any gap."]}, "run_times": {"this_property": ["Our DFT code, r²SCAN single point with density of states, 2 runs (36 atoms, 147 k-points, 624-point k-mesh for the density of states, spin-polarised): 12 to 13 min each on 16 vCPUs (AMD EPYC).", "Of these, the runs added for the analysis of the shells (methods run: r²SCAN) used 3.5 vCPU-hours.", "Of these, the runs added for the analysis of the Fermi level (methods run: r²SCAN) used 3.2 vCPU-hours.", "A calculation may also rest on runs that weren't added for it."]}}